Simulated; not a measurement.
{"formula": "TlCaCl3", "space_group": "Cmcm", "property": "electric field gradients and quadrupole couplings", "method": {"name": "r²SCAN+rVV10", "program": "dft", "known_error": "In our tests on 74 crystals, 83 quadrupole couplings of various elements lay typically 10% from the measured ones, and within 25% four times in five, though small ones can be far off."}, "notes": ["The gradients are for atoms at rest. Vzz is the tensor's principal value of largest size. A coupling is the size of eQVzz/h, for the isotope's tabulated quadrupole moment Q (Stone, IAEA, INDC(NDS)-0833, 2021). A site's number counts its element's sites in the structure's order.", "Spin–orbit coupling is left out, which can move the gradients at and beside Tl. In our tests it moved some heavy elements' by next to nothing, and Bi's in Bi₂Se₃ by over half.", "We haven't compared a gradient at Tl with measurement, so the known error doesn't cover it.", "The remaining notes are on the crystal's structure and ground state.", "Without spin–orbit coupling, the gap in r²SCAN+rVV10 of a halide of Tl or Pb is typically about 10% too narrow.", "With spin–orbit coupling a gap in r²SCAN+rVV10 is usually too narrow, so it needn't be nearer the real one than the gap without."], "caution": "The crystal's structure or ground state is in some doubt; see the notes after the results.", "values": {"sites": {"Tl": {"Vzz_1e21_V_per_m2": -2.26, "asymmetry": 0.17}, "Ca": {"Vzz_1e21_V_per_m2": 0.8, "asymmetry": 0.4, "isotope": "43Ca", "quadrupole_coupling_size_MHz": 0.788, "highest_NQR_line_MHz": 0.166}, "Cl1": {"Vzz_1e21_V_per_m2": -2.7, "asymmetry": 0.38, "Vzz_axis": "along a", "isotope": "35Cl", "quadrupole_coupling_size_MHz": 5.34, "highest_NQR_line_MHz": 2.73}, "Cl2": {"Vzz_1e21_V_per_m2": -2.38, "asymmetry": 0.36, "Vzz_axis": "at 75° to its shortest bond (to Ca)", "isotope": "35Cl", "quadrupole_coupling_size_MHz": 4.71, "highest_NQR_line_MHz": 2.4}}}, "structure": {"cell": {"a": 4.04, "b": 13.256, "c": 10.3}, "sites": [["Tl", "4c", 0, 0.2566, 0.25], ["Ca", "4a", 0, 0, 0], ["Cl", "4c", 0, 0.9382, 0.25], ["Cl", "8f", 0, 0.3652, 0.5457]], "relaxed_in": "r²SCAN+rVV10", "starting_structure": "a calculated one from the Materials Project"}, "ground_state": {"method": "r²SCAN+rVV10", "program": "dft", "energy_above_hull_meV_per_atom": 0, "magnetic_order": "none"}, "notes_on_the_results": {"notes": ["By Löwdin's projections, Cl1's p orbital along the axis of Vzz holds 1.86 electrons, and the two across it 1.82 each on average; Cl2's p orbital along the axis of Vzz holds 1.86 electrons, and the two across it 1.82 each on average. These counts move charge from anions to cations, so they compare only between sites with like neighbours, and to about 0.03 electron. In our tests an imbalance of under 0.2 electron followed the gradient poorly.", "The remaining notes are on the crystal's structure and ground state.", "Learned potentials relaxed some other structures of this formula and put them higher, and DFT didn't calculate them, so one may still be lower."]}, "run_times": {"this_property": ["r²SCAN+rVV10 single point with electric field gradients (10 atoms, 162 k-points): 26 s on 4 vCPUs (Intel Xeon).", "r²SCAN+rVV10 single point (10 atoms, 162 k-points): 26 s on 4 vCPUs (Intel Xeon).", "Together these used 3.5 vCPU-minutes."]}}